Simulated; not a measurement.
{"formula": "Sc2TeS2", "space_group": "Immm", "property": "point defect", "of": {"defect": "Cl on S's site"}, "method": {"name": "HSE06 supercell at one k-point, with the atoms held where r²SCAN+rVV10 left them after a search in PBEsol, and corrected for its size", "program": "VASP 6.6.1, with our DFT code for the band gap and the permittivities, and pydefect 0.10.1 for the correction"}, "notes": ["Charges from +1 to −1 were calculated, in a supercell of 50 atoms whose images lie 10.9 Å apart. There, at one mean-value k-point, away from Γ, VASP relaxed ten defect structures with PBEsol, and then, with r²SCAN+rVV10, the best at each charge that the defect held. A relaxation stops, often at its first step in the second functional, once it is predicted to gain under 4 meV more in the first or 8 meV in the second, and that gain is counted. One that runs out of steps may have up to 50 meV left. The size correction (after Kumagai and Oba) uses a static permittivity of 17 to 24 by axis.", "Only the nearest neighbours are listed, so longer bonds may be left out.", "A shallow level's depth isn't the hybrid's own, since the model takes its mass and permittivity from the study in r²SCAN.", "The remaining notes are on the crystal's structure and ground state.", "Without spin–orbit coupling, a narrow gap in r²SCAN+rVV10 of a compound of Sb, Te, Hg or Tl can be too wide as well as too narrow."], "caution": "Some of these results are doubtful; see the notes after them.", "structure": {"cell": {"a": 3.9, "b": 5.079, "c": 12.531}, "sites": [["Sc", "4i", 0, 0, 0.1707], ["Te", "2b", 0, 0.5, 0.5], ["S", "4j", 0.5, 0, 0.3044]], "relaxed_in": "r²SCAN+rVV10", "starting_structure": "a calculated one, made by putting other elements into a structure from the Materials Project or the Crystallography Open Database and relaxing it with the learned potential PET-OMat"}, "values": {"host_band_gap_eV": 1.53, "stable_charges": [1, 0], "further_charges_may_be_stable": true, "transition_levels": [{"charges": "+1/0", "above_valence_band_eV": 1.5, "below_conduction_band_eV": 0.03, "kind": "shallow donor"}]}, "ground_state": {"method": "r²SCAN+rVV10", "program": "our DFT code", "energy_above_hull_meV_per_atom": 25, "magnetic_order": "none"}, "notes_on_the_results": {"notes": ["VASP then ran HSE06 on two of the defect's structures and on the perfect cell, with the atoms held. Those are the states that were stable in r²SCAN or might become so, and the hybrid hasn't tested any other charge. The valence-band top is the perfect cell's highest level, moved by r²SCAN's step from its k-point to the true top, and the gap of 1.5 eV is HSE06's by our DFT code. These values leave out spin–orbit coupling, which narrows the ground state's gap by 0.08 eV.", "As the Fermi level rises through the gap, the defect's charge goes from +1 to 0. (+1/0) is shallow: no deeper state of its electron was found, and a hydrogen-like model with a calculated band mass of 0.64 free-electron masses binds it by roughly 0.025 eV. No negative state was found to be stable in the gap.", "Counting from the valence-band top, the study from r²SCAN+rVV10's energies, in the same gap, has (+1/0) shallow, about 0.025 eV from the conduction-band bottom by a hydrogen-like model.", "At a charge of +1, it has 4 Sc at 2.69 to 2.72 Å, where S had 4 Sc at 2.57 Å.", "In HSE06 some of the charge is in a band at a charge of 0, so that state is left out.", "At a charge of −1 the extra electrons spread widely from each of the search's usual starting structures that settled in PBEsol, whose conduction band lies too low. So four distorted starting structures were relaxed again at a k-point where that band lies 0.17 eV higher. None gave a settled structure with those electrons localised in the gap. A DX centre isn't ruled out.", "These further numbers aren't settled. A state at a charge of 0 isn't counted, since some of the charge is in a band. If it is counted, then by HSE06's own states, at +1 and 0, (+1/0) lies 0.11 eV inside the conduction band. The energy of so spread an electron depends on the cell. At its one k-point, the perfect crystal's lowest empty level lies 0.31 eV above the conduction-band bottom, and the electron gains up to 0.11 eV by exchange with itself."], "on_the_method": {"known_error": "Twenty donors' levels were 0.13 eV from measured ones on average, but the eight deeper than 0.1 eV were 0.3 off and the worst 1.2."}}, "run_times": {"this_property": ["Our DFT code, r²SCAN single point, 2 runs (5 atoms): 5 s (72 k-points) and 12 s (320 k-points) on 4 vCPUs (AMD EPYC).", "Our DFT code, r²SCAN single point with band energies, 3 runs (5 atoms, 72 k-points): from 7 s (bands at 12 k-points) to 46 s (bands at 109 k-points) on 4 vCPUs, summing to 61 s.", "Our DFT code, HSE06 single point with band energies (5 atoms, 144 k-points, bands at 6 k-points): 1.8 min on 16 vCPUs (Intel Xeon).", "Our DFT code, r²SCAN single point with band energies (5 atoms, 243 k-points, bands at 4 k-points): 4 s on 4 vCPUs (AMD EPYC 9R45).", "Our DFT code, r²SCAN DFPT Γ-point phonons, permittivity and Born charges with their ground state (5 atoms, 144 k-points, 576-point k-mesh for the density and further k-points of its own for the field's response): 1.9 min on 4 vCPUs (Intel Xeon Platinum 8375C).", "pydefect, finite-size charge corrections, 10 runs: 2 to 3 s each on 4 vCPUs, summing to 22 s.", "Its runs, timed or not, include those on the perfect crystal, and the semilocal search for the defect's structures."]}}